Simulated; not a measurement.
{"formula": "Bi2I4O13", "space_group": "P2_12_12_1", "property": "relaxed structure and ground state", "method": {"name": "vdW-DF3-opt2", "program": "VASP 6.6.1", "in_general": "The crystal is relaxed with density functional theory in VASP, a plane-wave PAW code, using vdW-DF3-opt2, a nonlocal van der Waals functional, with spin. DFT starts from a learned potential's guess (PET-MAD or PET-OMat) where that lies near the starting structure, and from the starting structure too where the guess goes far. A few collinear magnetic orders are tried wherever a moment survives, and the relaxation keeps the starting symmetry unless such an order lowers it. All this is at 0 K, for perfectly ordered crystals, without zero-point energy, spin–orbit coupling or a Hubbard U. VASP gives the energies, forces and stresses, and our own optimiser moves the atoms and the cell, with the stress corrected for the finite cutoff.", "caveats": ["Spin–orbit coupling, which is left out, may narrow this gap. In our tests on 266 insulators with bismuth, pooled over methods from PBE and r²SCAN to hybrids and G₀W₀, it took 0.45 eV off the gap in the median, and up to 1.7."]}, "values": {"volume_Å3_per_atom": 15.48, "density_g_per_cm3": 6.4, "formation_energy_eV_per_atom": -0.734, "band_gap_eV": 2.79, "least_direct_gap_eV": 2.79, "magnetic_order": "none"}, "structure": {"cell": {"a": 5.652, "b": 12.341, "c": 16.87}, "sites": [["Bi", "4a", 0.2205, 0.1537, 0.1756], ["Bi", "4a", 0.2379, 0.5106, 0.2008], ["I", "4a", 0.0659, 0.1414, 0.9702], ["I", "4a", 0.126, 0.548, 0.9294], ["I", "4a", 0.1925, 0.8279, 0.2354], ["I", "4a", 0.2372, 0.8317, 0.9141], ["O", "4a", 0.0189, 0.0696, 0.4008], ["O", "4a", 0.0371, 0.5052, 0.5582], ["O", "4a", 0.0458, 0.6301, 0.4247], ["O", "4a", 0.0642, 0.1683, 0.5555], ["O", "4a", 0.0755, 0.537, 0.8213], ["O", "4a", 0.0901, 0.9413, 0.5489], ["O", "4a", 0.084, 0.3311, 0.2018], ["O", "4a", 0.0889, 0.8432, 0.8159], ["O", "4a", 0.0922, 0.2928, 0.3936], ["O", "4a", 0.0957, 0.9841, 0.2241], ["O", "4a", 0.0924, 0.1543, 0.8156], ["O", "4a", 0.1373, 0.6669, 0.2625], ["O", "4a", 0.2004, 0.7168, 0.5587]], "relaxed_in": "vdW-DF3-opt2", "starting_structure": "a measured one from the Crystallography Open Database", "before_relaxation": {"space_group": "P2_12_12_1", "cell": {"a": 5.683, "b": 12.394, "c": 16.849}, "sites": [["Bi", "4a", 0.216, 0.1559, 0.175], ["Bi", "4a", 0.2277, 0.5123, 0.2027], ["I", "4a", 0.0604, 0.1405, 0.97], ["I", "4a", 0.1202, 0.547, 0.9276], ["I", "4a", 0.1887, 0.8279, 0.2353], ["I", "4a", 0.236, 0.8325, 0.9115], ["O", "4a", 0.0286, 0.0683, 0.3987], ["O", "4a", 0.0369, 0.5066, 0.5579], ["O", "4a", 0.0416, 0.632, 0.4238], ["O", "4a", 0.0634, 0.1642, 0.5576], ["O", "4a", 0.0818, 0.537, 0.8196], ["O", "4a", 0.0861, 0.9418, 0.5498], ["O", "4a", 0.0867, 0.3312, 0.2025], ["O", "4a", 0.0867, 0.8439, 0.8164], ["O", "4a", 0.0963, 0.2881, 0.3918], ["O", "4a", 0.0968, 0.9816, 0.2249], ["O", "4a", 0.1012, 0.1552, 0.8149], ["O", "4a", 0.1296, 0.6646, 0.2623], ["O", "4a", 0.1964, 0.7158, 0.5593]]}}, "measured": ["Measured at 163 K: a = 5.683 Å, b = 12.394 Å and c = 16.849 Å (Cao et al., Inorganic Chemistry, 2011; COD 4327180). The relaxed volume is 0.8% smaller. In the measured cell, the relaxed fractional coordinates put every atom within 0.07 Å of its measured place."], "notes_on_the_results": {"notes": ["Relaxed Bi₂I₄O₁₃: space group P2_12_12_1, 76 atoms in the primitive cell, 15.48 Å³ per atom, 6.40 g/cm³", "Neighbours: Bi1 has 7 O at 2.28 to 2.66 Å [2 more O at 3.09 to 3.17 Å]. Bi2 has 8 O (5 at 2.27 to 2.38 and 3 at 2.70 to 2.87 Å). I1, I2 and I4 have 3 O at 1.83 to 1.89 Å [IO₃ trigonal pyramid]. I3 has 4 O at 1.83 to 2.06 Å. O1, O3 and O5 have 1 I at 1.85 to 1.89 Å and 1 Bi at 2.28 to 2.37 Å (I–O–Bi 118 to 143°). O2, O6, O11 and O13 have 1 I at 1.83 to 1.84 Å and 1 Bi at 2.58 to 2.87 Å (I–O–Bi 115 to 131°). O4 and O9 have 1 I at 1.85 Å. O7, O10 and O12 have 1 I at 1.89 to 2.06 Å and 2 Bi at 2.27 to 2.38 Å. O8 has 1 I at 1.86 Å and 2 Bi at 2.60 and 2.70 Å. The shortest Bi–Bi distance is 3.77 Å.", "Formation energy: −0.734 eV per atom, from rhombohedral Bi (space group R-3m), solid I₂ (space group Cmce) and O₂ molecules.", "Magnetism: no moments survive from a start with parallel spins.", "Band gap (vdW-DF3-opt2): 2.79 eV, direct, at Γ. Spin–orbit coupling, which is left out, may narrow this gap. In our tests on 266 insulators with bismuth, pooled over methods from PBE and r²SCAN to hybrids and G₀W₀, it took 0.45 eV off the gap in the median, and up to 1.7."]}, "run_times": {"this_calculation": ["The learned potential PET-MAD, first guess at the structure, which DFT may not use (76 atoms): 23 s on 4 vCPUs (AMD EPYC).", "VASP, vdW-DF3-opt2 single point, 2 runs (76 atoms): 31 min (20 k-points) and 34 min (6 k-points, spin-polarised, light settings) on 32 vCPUs (AMD EPYC).", "The learned potential PET-OMat, finite-difference Hessian to precondition DFT's relaxation (76 atoms): 46 s on 4 vCPUs (AMD EPYC).", "VASP, vdW-DF3-opt2 relaxation (76 atoms, 6 k-points, 5 steps): 59 min on 32 vCPUs (AMD EPYC).", "VASP, vdW-DF3-opt2 single point with band energies (76 atoms, 8 k-points, bands at 36 k-points): 64 min on 32 vCPUs (AMD EPYC).", "Together these used 100 vCPU-hours."]}}